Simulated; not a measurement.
{"formula": "Eu3WO6(BO3)", "space_group": "P6_3", "property": "magnetic ordering temperature, exchange couplings and magnons", "method": {"name": "r²SCAN+U (U = 5.4 eV on Eu) linear response, with a classical Monte Carlo", "program": "The DFT code and UppASD 6.0.2", "known_error": "Our tests had too few crystals with such spins to give its error."}, "notes": ["These values belong to the calculated collinear order, which may well not be the real one, and another order would have others.", "The spins are turned slightly, with all the electrons free to relax, and the energy is mapped on E = −Σ J e·e over pairs of unit vectors, so a positive J favours parallel spins.", "The response is on a k-mesh of 96 points, with 292 empty bands and a smearing of 0.05 eV.", "The Curie–Weiss temperature is much rougher than an ordering temperature, and can have the wrong sign where couplings compete.", "With the same couplings, quantum spins S would have mean-field and Curie–Weiss temperatures (S + 1)/S times as large as these classical ones.", "The model leaves out the spins' dipolar energy, which matters where they order at a few kelvin.", "With a U the couplings and magnons may still be too strong. Classical spins order too low, which can hide that in the temperature.", "The values leave out spin–orbit coupling.", "The remaining notes are on the crystal's structure and ground state.", "r²SCAN puts Eu's filled 4f levels too high, which narrows the gap of a compound of divalent Eu or closes it, and its volume can be 5% too small. It also binds trivalent Eu too weakly, by about 0.6 eV for each Eu atom beyond its usual error, in our test against measurement.", "Beside the open 4f shell of trivalent Ce, Eu or Yb, the gap in r²SCAN usually opens at the 4f levels, and was 4 to 8 times too narrow in our tests on five oxides.", "r²SCAN can choose the wrong magnetic order, or give one to a crystal that really has none."], "caution": "Some of these results are doubtful; see the notes after them.", "values": {"curie_temperature_K": null}, "structure": {"cell": {"a": 8.576, "c": 5.391}, "sites": [["Eu", "6c", 0.087, 0.365, 0], ["W", "2b", "1/3", "2/3", 0.5245], ["B", "2a", 0, 0, 0.1513], ["O", "6c", 0.0494, 0.1793, 0.6441], ["O", "6c", 0.1431, 0.6293, 0.7533], ["O", "6c", 0.176, 0.693, 0.3026]], "relaxed_in": "r²SCAN", "starting_structure": "a calculated one from the Materials Project"}, "ground_state": {"method": "r²SCAN", "program": "dft", "energy_above_hull_meV_per_atom": 14, "magnetic_order": "ferromagnetic", "kind_of_order_is_decided_in_this_method": false}, "notes_on_the_results": {"notes": ["None of the figures below is given as a value, since its Eu has the moment of the trivalent ion, whose real orbital moment cancels its spin, so that the real crystal may lack the model's spins on Eu.", "In this calculation it is an insulator. Its spins are Eu 6.00 μB, with what they induce around them.", "The chief couplings in meV, each with the first atom's number of such neighbours: Eu–Eu +0.07 (4 at 3.91 Å), −0.01 (2 at 4.13 Å), −0.06 (2 at 4.28 Å), −0.01 (2 at 6.02 Å), +0.01 (4 at 6.45 Å).", "All of one atom's couplings add up to: Eu +0.22 meV. The model fades them out between 7 and 14 Å, and each sum is of the faded ones, though the chief couplings are given whole.", "Cooled in UppASD, the model ends in a spiral with a period of about 3.0 Å, 0.08 meV per spin below this order. That gain is 41.8% of the cooled state's energy. In that state the Eu–Eu pairs at 4.28 Å that are parallel in this order have a mean cosine of −0.81, and the Eu–Eu pairs at 6.45 Å that are parallel in this order have a mean cosine of −0.11.", "In a classical Monte Carlo (UppASD) the cooled state orders at 0.73 K, against 1.4 K in mean field. That state isn't the collinear order that was calculated. Couplings from small turns may not hold so far from the calculated order, so they suggest only that turning some spins would lower it. The Curie–Weiss temperature is +0.84 K for these classical spins.", "In our tests this response put near neighbours' couplings up to about 4 meV too far in favour of the order that it started from. With couplings as weak as these, that can decide whether the order is stable, and raise its temperature and its magnons' energies and speeds.", "The remaining notes are on the crystal's structure and ground state.", "Its Eu has a moment of about 6 μB, which marks it as trivalent, or nearly so. The real trivalent ion has no moment in its ground state, since its orbital moment, which is left out here, cancels its spin. r²SCAN also puts its one empty majority-spin 4f level at or just above the Fermi level, which closes any real gap or makes it far too narrow.", "The magnetic order is undecided, since the lowest states are too close to rank with confidence."]}, "run_times": {"this_property": ["r²SCAN+U single point (28 atoms, 80 k-points, spin-polarised, light settings): 21 s on 16 vCPUs (AMD EPYC).", "r²SCAN+U single point with exchange couplings (28 atoms, 96 k-points, spin-polarised): 14 min on 16 vCPUs (AMD EPYC).", "UppASD, classical Heisenberg Monte Carlo temperature scan with the model's ground state (6 spins and 624 couplings per cell, supercells of some thousands of spins): 58 s on 16 vCPUs (AMD EPYC).", "Together these used 4.2 vCPU-hours."]}}